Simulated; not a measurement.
{"formula": "FeAl2O4", "space_group": "Fd-3m", "property": "the elastic constants, and the bulk, shear and Young's moduli", "method": {"name": "small strains, starting from the crystal as relaxed in LDA", "program": "our DFT code", "run_in": "LDA", "as_run": ["Our DFT code strained the relaxed crystal, in LDA."], "in_general": "The cell is strained slightly along each independent direction, its atoms are relaxed, and the elastic constants are read from the stresses, in the ground state's own method and magnetic order. The moduli are Hill's means for a dense polycrystal at 0 K. They say how a perfect crystal gives at first, and nothing of when it yields or breaks. Our DFT code, VASP or ABINIT gives the forces and stresses, and our own scripts fit the constants to them. Outside our DFT code they also relax the atoms, and they correct VASP's stress for its cutoff.", "caveats": ["The ground state's runs didn't search the filling of the open d or f shell, so a state of lower energy, perhaps with a gap, may have been missed."]}, "notes": ["Our DFT code strained the relaxed crystal, in LDA."], "values": {"bulk_modulus_in_GPa": 213, "shear_modulus_in_GPa": 84, "Young's_modulus_in_GPa": 223}, "structure": {"origin_choice": 2, "cell": {"a": 8.044}, "sites": [["Fe", "8a", 0.125, 0.125, 0.125], ["Al", "16d", 0.5, 0.5, 0.5], ["O", "32e", 0.2645, 0.2645, 0.2645]], "relaxed_in": "LDA", "starting_structure": "a calculated one from the Materials Project"}, "notes_on_the_results": {"notes": ["Elastic constants in GPa (atoms relaxed under strains of about 2%): C₁₁ = 296, C₁₂ = 172, C₄₄ = 104.", "A polycrystal, by Hill's mean: bulk modulus 213 GPa, shear modulus 84.3 GPa, Young's modulus 223 GPa, Poisson's ratio 0.33."]}, "run_times": {"this_calculation": ["Our DFT code, LDA relaxation in a fixed cell for the elastic constants, 3 runs (14 atoms, 12×12×12 k-mesh, spin-polarised): from 62 s (3 steps) to 5.5 min (6 steps) on 16 vCPUs, summing to 8.8 min."]}}